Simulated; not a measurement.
{"formula": "Eu2ZnCoO2Se2", "space_group": "P3m1", "property": "magnetic ground state among collinear orders", "method": {"name": "r²SCAN", "program": "dft", "known_error": "On metals of V to Ni other than oxides and halides in our tests, it told rightly whether a magnet has a net moment or is an antiferromagnet in 82 of 96, made strong magnets' net moments 14% too large on average, and gave moments to 13 of 22 that have no magnetic order. Its competing phases and elements may have used any of our builds. Put on one zero, their energies agreed within 0.13 meV per atom in nine of ten, but about one magnetic run in fifty ended in another state."}, "notes": ["The moments are spins alone, and a site's is that within a sphere whose radius is about 0.4 of its atom's shortest bond.", "A label such as Eu1 counts that element's sites, in the structure's order.", "The polarisation is averaged over about 0.1 eV.", "r²SCAN can make the volume of a compound of divalent Eu 5% too small.", "r²SCAN can give a metal moments that are too large, or that the real one lacks, and can choose the wrong order.", "r²SCAN puts the magnetic metals Cr, Fe and Co too low in energy beside many of their compounds, so this crystal's energy above the hull may be too high."], "caution": "Some of these results are doubtful; see the notes after them.", "values": {"magnetic_order": "ferrimagnetic", "kind_of_order_is_decided_in_this_method": false, "net_moment_μB_per_formula_unit": 11.0, "magnetisation_T": 0.83, "site_moments_μB": {"Eu1": 6.5, "Eu2": 6.52, "Co": -2.04, "O1": -0.17, "O2": -0.06, "Se1": -0.11}, "spin_polarisation_at_fermi_level_percent": 100, "whole_band_gap_of_the_insulating_spin_eV": 1.56, "list_of_orders": [{"order": "the ground state's order (spins opposed in none of the Co–Co pairs at 3.97 Å, none of the Eu1–Eu2 pairs at 5.86 Å, none at 6.41 Å and all of the Co–Eu1 pairs at 3.33 Å)", "energy_meV_per_magnetic_atom": -100}, {"order": "spins opposed in none of the Co–Co pairs at 3.97 Å, none of the Eu1–Eu2 pairs at 5.86 Å, all at 6.41 Å and all of the Co–Eu1 pairs at 3.33 Å", "energy_meV_per_magnetic_atom": -100}, {"order": "spins opposed in none of the Co–Co pairs at 3.97 Å, all of the Eu1–Eu2 pairs at 5.86 Å, none at 6.41 Å and all of the Co–Eu1 pairs at 3.33 Å", "energy_meV_per_magnetic_atom": -67}, {"order": "parallel spins", "energy_meV_per_magnetic_atom": 0}]}, "structure": {"cell": {"a": 3.963, "c": 11.326}, "sites": [["Eu", "1a", 0, 0, 0], ["Eu", "1b", "1/3", "2/3", 0.4717], ["Zn", "1c", "2/3", "1/3", 0.7065], ["Co", "1c", "2/3", "1/3", 0.2097], ["O", "1c", "2/3", "1/3", 0.0428], ["O", "1c", "2/3", "1/3", 0.5389], ["Se", "1a", 0, 0, 0.2843], ["Se", "1b", "1/3", "2/3", 0.79]], "relaxed_in": "r²SCAN", "starting_structure": "a calculated one from the Open Quantum Materials Database"}, "ground_state": {"method": "r²SCAN", "program": "dft", "energy_above_hull_meV_per_atom": 37}, "notes_on_the_results": {"notes": ["By their coarse meshes of k-points, the list's energies can be several meV off.", "The magnetic order is undecided, since the lowest states are too close to rank with confidence. One of them has opposed spins and no net moment, and the values are for another. Spins are opposed in all of the Co–Eu1 pairs at 3.30 Å and in all of the Co–Eu2 pairs at 3.75 Å.", "This is the lowest state found from 20 collinear starts. The list's distances and energies, per Eu or Co atom, are from rougher runs with fewer k-points, on the structure to which parallel spins first relaxed. With the two compared states relaxed and with the full k-points, this state lies 85 meV per Eu or Co atom below parallel spins. The list leaves out further states, from −66 up.", "Parallel spins gain 6.3 meV per Eu or Co atom on leaving the crystal's symmetry, under which the electrons share a degenerate level's orbitals equally. That comes from filling some of those orbitals rather than others, together with the distortion, and mostly from the filling if the atoms hardly move. The comparison of the orders allows for it.", "It is a half-metal, with its gap in the minority spin. r²SCAN puts europium's filled 4f states too high, which often closes a gap, and then makes its magnetic order and spin polarisation unreliable. In that functional the crystal's electrons nearly fill whole bands, so the real one may well be a semiconductor."]}}